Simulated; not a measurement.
{"formula": "C17H16O", "space_group": "P2_1", "property": "spin–orbit splittings at the band edges", "method": {"name": "r²SCAN with spin–orbit coupling", "program": "dft", "known_error": "In our tests on 11 semiconductors with no atom heavier than tellurium, r²SCAN's split-off energies were typically 5% under the measured ones (in Carrier and Wei, arXiv:cond-mat/0403409), while its gaps are usually too narrow, and its spin splittings have had only one test against measurement (Sakano et al., arXiv:1205.3005)."}, "notes": ["The bands, and so the gap, were made self-consistent with spin–orbit coupling, with no atom moved.", "Coordinates of k are in the reciprocal axes of the conventional cell.", "The remaining notes are on the crystal's structure and ground state.", "In a crystal of molecules, the gap in r²SCAN+rVV10 was typically 35 to 45% narrower than by G₀W₀ in our tests."], "values": {"r²SCAN_gap_without_the_coupling_eV": 3.38, "r²SCAN_gap_with_the_coupling_eV": 3.38, "valence_top_at": "near k = (0.21, 0, 0.17)", "conduction_bottom_at": "zone-boundary point k = (0, 0, 0.5)", "valence_spin_splitting_meV": 0, "conduction_spin_splitting_meV": 0, "conduction_spin_splitting_coefficient_α_eV_Å": "under 0.05"}, "structure": {"cell": {"a": 5.998, "b": 7.289, "c": 13.324, "beta": 95.98}, "sites": [["C", "2a", 0.0177, 0, 0.4274], ["C", "2a", 0.076, 0.7451, 0.2508], ["C", "2a", 0.0766, 0.8375, 0.0281], ["C", "2a", 0.1206, 0.8354, 0.9276], ["C", "2a", 0.1438, 0.2871, 0.7082], ["C", "2a", 0.1638, 0.3991, 0.6299], ["C", "2a", 0.1824, 0.9154, 0.2101], ["C", "2a", 0.215, 0.0801, 0.3775], ["C", "2a", 0.2271, 0.9149, 0.1036], ["C", "2a", 0.2411, 0.8174, 0.7304], ["C", "2a", 0.2409, 0.0606, 0.2702], ["C", "2a", 0.2417, 0.6579, 0.3299], ["C", "2a", 0.2517, 0.9191, 0.4519], ["C", "2a", 0.3142, 0.7374, 0.4179], ["C", "2a", 0.3206, 0.9102, 0.9013], ["C", "2a", 0.4252, 0.9916, 0.0744], ["C", "2a", 0.4719, 0.9904, 0.9751], ["H", "2a", 0.0005, 0.7727, 0.8717], ["H", "2a", 0.0325, 0.5848, 0.5121], ["H", "2a", 0.0438, 0.6478, 0.1889], ["H", "2a", 0.0801, 0.2783, 0.9532], ["H", "2a", 0.0858, 0.8946, 0.712], ["H", "2a", 0.201, 0.6781, 0.7529], ["H", "2a", 0.2939, 0.2233, 0.7454], ["H", "2a", 0.2704, 0.2112, 0.4098], ["H", "2a", 0.3307, 0.4223, 0.6075], ["H", "2a", 0.3083, 0.5244, 0.3122], ["H", "2a", 0.3152, 0.1783, 0.2361], ["H", "2a", 0.3325, 0.8108, 0.6641], ["H", "2a", 0.3286, 0.9586, 0.5259], ["H", "2a", 0.3725, 0.5468, 0.0461], ["H", "2a", 0.4337, 0.6636, 0.4697], ["H", "2a", 0.4519, 0.5473, 0.8683], ["O", "2a", 0.3857, 0.907, 0.8063]], "relaxed_in": "r²SCAN+rVV10", "starting_structure": "a measured one from the Crystallography Open Database"}, "ground_state": {"method": "r²SCAN+rVV10", "program": "dft", "energy_above_hull_meV_per_atom": 230, "magnetic_order": "none"}, "notes_on_the_results": {"notes": ["Without the coupling, neither edge is a threefold level that lies clear of the other bands, so no split-off energy is given.", "Spins at the valence edge: the band's two branches lie within 1 meV of each other. The edge is a valley away from the k-points at which time reversal makes them meet, so it has no linear coefficient.", "Spins at the conduction edge: the band's two branches lie within 1 meV of each other. Near the zone-boundary point k = (0, 0, 0.5) they have no splitting that is linear in k, or one with a coefficient under 0.05 eV Å.", "The remaining notes are on the crystal's structure and ground state.", "Its volume ends 5% smaller than in the measured structure from which it began. The calculation leaves out thermal and zero-point expansion."]}, "run_times": {"this_property": ["r²SCAN single point, 2 runs (68 atoms): 9 s (16 k-points) and 25 s (72 k-points) on 16 vCPUs (AMD EPYC).", "r²SCAN single point with band energies, 2 runs (68 atoms, 16 k-points): 28 s (bands at 43 k-points) and 34 s (bands at 57 k-points) on 16 vCPUs (AMD EPYC).", "r²SCAN+SOC single point with band energies (68 atoms, 16 k-points, with a search for the band edges over many further k-points): 2.5 min on 16 vCPUs (AMD EPYC).", "Together these used 66 vCPU-minutes."]}}